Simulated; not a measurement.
{"material": "amorphous SiO₂/largely crystalline HfO₂ with an oxide layer of 75% Ca and 25% P", "family": "dipole layers between amorphous silica and largely crystalline hafnia", "design": {"dopant": "P", "codopant": "Ca", "share": 75}, "added_cations_1e14_per_cm2": {"Ca": 5.44, "P": 1.81}, "method": "Learned potentials made this structure. NEP89 quenched the two films, and PET-MAD relaxed them, and then, with every mass set to 25 u, melted the middle of the stack at 5000 K, held it at 3200 K for 4.5 ps, cooled it to 1400 K in 9 ps and then to 100 K, and relaxed it. r²SCAN at 500 eV (PAW, Γ point, dipole correction) then relaxed it for up to 12 steps, towards 0.12 eV/Å. Atoms tagged 0 stayed where the potentials put them, and those tagged 2 moved as one body. The undoped stacks' and crystalline oxides' values were calculated beforehand in the DFT code, with the same PAW files. A threshold shift is the vacuum step of a blank, which is the same stack with a layer of HfO₂, less this stack's. In trials with P alone, no chain of bonds joined the silica to the hafnia in 3 of 16 cells. The shift of such a cell is that of two separate faces with the oxide between them, and not of a bonded gate stack.", "check_against_measurements": "This method missed its check: for six elements, differences between mean shifts were 0.32 V off, where 0.25 was allowed and predicting no change gives 0.44. That supports a large change's direction, and not its size. The other quantities are unchecked. No measured shift was compared for Ca. No measured shift was compared for P.", "limits": "There is no silicon channel, gate metal or fixed charge, and the layer was put at the interface by hand. The potentials have no explicit long-range electrostatics. PET-MAD's energies favour large dipoles more than r²SCAN's do, so it probably exaggerates differences between layers. The slab's free faces can set its gap. The melt's height is fixed by an assumed volume for each oxide, which the added thickness mostly repeats.", "note": "This is one small glass. Its step scatters from glass to glass by 0.6 to 1.2 V, depending on the layer, so only the mean of many is a prediction. A state's shares are as the DFT code divides it among the atoms, and another division would give other shares.", "zero_of_the_shifts": "The blank only adds HfO₂ to HfO₂, which should shift nothing, yet its vacuum step lies 0.26 ± 0.05 V from that of the stack with no layer, for an unknown cause. So the zero of these shifts is unsure by about that much, and those from the blank were mostly more negative than the measured ones.", "threshold_shift_of_all_cells_V": {"mean": -0.69, "standard_error": 0.088, "cells": 128, "mean_from_the_stack_with_no_layer": -0.425}, "r2SCAN": {"vacuum_step_hafnia_less_silica_eV": -0.933, "slab_gap_eV": 4.3, "highest_filled_state_shares": {"O": 0.94, "Si": 0.01, "Hf": 0.01, "Ca": 0.03, "P": 0.01}, "lowest_empty_state_shares": {"O": 0.39, "Si": 0.0, "Hf": 0.61, "Ca": 0.0, "P": 0.0}, "threshold_shift_V": 0.049, "largest_force_left_eV_per_angstrom": 0.081, "dopants": {"Ca": {"effective_coordination_number": 4.78, "oxygen_bond_angstrom": 2.346, "share_of_its_oxygens_on_Si": 0.25, "share_of_its_oxygens_on_Hf": 0.54}, "P": {"effective_coordination_number": 3.86, "oxygen_bond_angstrom": 1.542, "share_of_its_oxygens_on_Si": 0.12, "share_of_its_oxygens_on_Hf": 0.25}}, "Si_O_Si_bridges": 47, "oxygens_on_one_Si": 3, "O_O_bonds": 0}, "structure_from_the_learned_potentials": {"cell_angstrom": [10.5, 10.5, 29.0], "elements": "O Si O O O O Si O O O Si O O Si O O Si Si Si O O Si O O O Si Si O Si O O O Si O O Si Si O O Si O Si O Si O O O O Si Si O O Si O O Si O O Si O O O O O O O Si O O O Si O O O Hf O O O O O Hf O O Hf O O Hf O O O Hf O O O Hf O O O Hf O Hf O O O O O O O O O O O Hf O O Hf Hf Hf O O Hf O O Hf Hf Hf Hf Hf Hf Hf O O O Hf Hf Hf O O O O O O Hf O O O Ca Ca O O Ca P P O O Ca O Ca O O Ca O O", "tags": "0100100010110011011101001011001101001001100010000001001000010111011011111122122211121122122121122121112221121222221121222221212221111111211112121111111111111111111", "positions_angstrom": [[7.891, 5.193, 6.458], [9.285, 1.88, 10.913], [6.822, 0.282, 8.188], [1.609, 0.13, 8.139], [2.05, 1.299, 10.341], [0.536, 1.276, 6.017], [8.693, 3.921, 7.123], [8.406, 7.182, 8.16], [3.481, 8.783, 12.132], [0.491, 7.145, 8.052], [8.744, 4.844, 10.16], [7.871, 1.911, 9.968], [2.058, 3.404, 5.509], [9.74, 7.282, 9.098], [8.227, 8.541, 12.367], [7.143, 8.954, 10.005], [4.563, 2.6, 8.397], [2.458, 7.572, 11.788], [3.418, 4.758, 11.495], [7.291, 5.466, 10.48], [5.439, 8.671, 7.892], [8.48, 9.223, 10.86], [3.94, 5.146, 5.37], [1.858, 6.798, 5.779], [2.988, 5.015, 9.932], [4.308, 0.776, 6.068], [5.891, 5.988, 11.022], [1.102, 7.911, 12.693], [6.03, 9.64, 9.042], [7.02, 7.79, 5.986], [5.839, 9.67, 12.678], [3.942, 0.911, 12.132], [7.302, 1.797, 8.454], [9.717, 8.621, 9.995], [4.41, 7.724, 5.624], [0.564, 7.515, 6.456], [6.712, 8.292, 13.014], [9.622, 7.086, 5.828], [4.414, 2.258, 5.32], [3.238, 1.997, 11.13], [8.916, 0.179, 11.295], [1.221, 1.483, 8.941], [6.127, 2.892, 8.495], [3.434, 6.524, 6.106], [5.031, 4.739, 11.599], [3.928, 3.719, 7.443], [5.436, 10.142, 5.711], [4.317, 1.161, 7.66], [8.194, 6.815, 6.579], [3.628, 3.622, 5.854], [8.135, 2.38, 7.17], [2.878, 6.074, 12.303], [0.884, 2.815, 6.438], [3.536, 6.479, 7.716], [10.263, 1.679, 9.572], [1.424, 10.497, 6.517], [8.848, 4.271, 8.683], [2.868, 0.084, 5.78], [5.616, 8.594, 6.275], [9.795, 6.092, 10.2], [0.703, 9.109, 6.198], [6.039, 7.091, 12.178], [2.835, 3.327, 12.004], [4.87, 10.027, 10.129], [10.112, 3.799, 6.349], [4.173, 2.541, 9.947], [3.459, 6.454, 9.32], [1.507, 2.741, 7.954], [4.984, 6.689, 9.858], [6.714, 7.967, 14.57], [4.548, 9.937, 11.724], [2.464, 7.508, 10.144], [3.261, 0.811, 20.009], [6.65, 6.345, 19.735], [10.18, 0.597, 22.151], [8.433, 9.98, 21.864], [10.201, 0.937, 20.087], [6.681, 9.658, 23.676], [8.431, 7.257, 21.672], [8.428, 2.007, 21.664], [10.283, 4.416, 17.667], [6.616, 2.991, 15.238], [8.168, 3.419, 17.867], [4.929, 8.511, 23.253], [10.161, 6.077, 20.112], [6.743, 0.847, 19.924], [1.429, 8.513, 23.257], [1.429, 4.734, 21.866], [3.913, 9.64, 16.306], [4.929, 9.981, 21.861], [8.429, 3.258, 23.25], [4.941, 3.794, 18.036], [8.43, 4.732, 21.864], [1.661, 3.374, 17.728], [8.664, 7.333, 19.362], [3.181, 1.966, 23.62], [3.184, 7.217, 23.629], [7.911, 8.685, 18.067], [6.68, 5.846, 22.155], [4.905, 1.098, 17.94], [1.437, 1.97, 19.433], [1.614, 0.53, 17.983], [4.927, 4.733, 21.865], [6.676, 7.218, 23.624], [6.679, 1.966, 23.618], [3.14, 5.989, 20.021], [2.878, 8.415, 19.144], [4.926, 7.258, 21.669], [5.294, 9.112, 18.833], [4.927, 2.007, 21.664], [10.176, 1.964, 23.623], [1.429, 9.982, 21.864], [3.179, 0.597, 22.149], [1.426, 7.26, 21.674], [9.736, 3.655, 15.904], [8.528, 2.201, 19.601], [8.431, 8.51, 23.255], [3.094, 4.693, 18.352], [3.178, 9.659, 23.677], [1.426, 2.009, 21.667], [4.928, 3.258, 23.25], [10.181, 9.657, 23.68], [10.177, 7.215, 23.632], [1.3, 7.18, 19.536], [10.179, 5.848, 22.158], [8.322, 2.027, 16.205], [1.428, 3.26, 23.252], [6.681, 0.595, 22.149], [3.178, 5.848, 22.157], [6.778, 10.315, 18.09], [10.369, 8.407, 18.966], [10.24, 3.332, 19.367], [6.702, 3.44, 19.864], [6.707, 4.803, 18.29], [4.704, 7.364, 19.476], [4.945, 2.312, 19.581], [6.679, 4.406, 23.678], [8.769, 5.967, 17.89], [8.597, 0.949, 17.991], [3.138, 3.313, 19.805], [4.514, 6.328, 17.797], [10.179, 4.405, 23.68], [3.42, 10.119, 18.157], [3.177, 4.406, 23.68], [1.348, 5.892, 17.96], [7.635, 4.945, 14.028], [8.462, 6.737, 15.413], [9.756, 3.958, 13.478], [5.059, 4.951, 14.586], [9.969, 1.91, 12.447], [10.235, 9.953, 17.21], [0.86, 7.401, 14.253], [6.459, 4.539, 14.94], [10.466, 8.497, 14.901], [10.499, 6.127, 14.194], [4.913, 1.076, 15.563], [6.866, 0.501, 16.209], [9.868, 10.393, 13.437], [9.188, 3.7, 11.179], [6.789, 5.306, 16.294], [4.435, 7.345, 15.546], [9.589, 0.82, 15.415], [2.218, 7.255, 14.886]]}, "structure_after_r2SCAN": {"cell_angstrom": [10.5, 10.5, 29.0], "elements": "O Si O O O O Si O O O Si O O Si O O Si Si Si O O Si O O O Si Si O Si O O O Si O O Si Si O O Si O Si O Si O O O O Si Si O O Si O O Si O O Si O O O O O O O Si O O O Si O O O Hf O O O O O Hf O O Hf O O Hf O O O Hf O O O Hf O O O Hf O Hf O O O O O O O O O O O Hf O O Hf Hf Hf O O Hf O O Hf Hf Hf Hf Hf Hf Hf O O O Hf Hf Hf O O O O O O Hf O O O Ca Ca O O Ca P P O O Ca O Ca O O Ca O O", "tags": "0100100010110011011101001011001101001001100010000001001000010111011011111122122211121122122121122121112221121222221121222221212221111111211112121111111111111111111", "positions_angstrom": [[7.891, 5.193, 6.458], [9.314, 1.867, 10.838], [6.822, 0.282, 8.188], [1.609, 0.13, 8.139], [2.023, 1.319, 10.365], [0.536, 1.276, 6.017], [8.693, 3.921, 7.123], [8.406, 7.182, 8.16], [3.542, 8.814, 12.1], [0.491, 7.145, 8.052], [8.757, 4.853, 10.152], [7.859, 1.904, 9.962], [2.058, 3.404, 5.509], [9.74, 7.282, 9.098], [8.267, 8.484, 12.282], [7.139, 8.946, 9.992], [4.563, 2.6, 8.397], [2.549, 7.594, 11.718], [3.474, 4.765, 11.452], [7.334, 5.53, 10.457], [5.439, 8.671, 7.892], [8.487, 9.232, 10.823], [3.94, 5.146, 5.37], [1.858, 6.798, 5.779], [2.992, 5.022, 9.909], [4.308, 0.776, 6.068], [5.921, 6.008, 10.987], [1.172, 7.949, 12.558], [6.03, 9.64, 9.042], [7.02, 7.79, 5.986], [5.898, 9.718, 12.673], [3.974, 0.933, 12.13], [7.302, 1.797, 8.454], [9.729, 8.643, 9.959], [4.41, 7.724, 5.624], [0.564, 7.515, 6.456], [6.774, 8.294, 12.949], [9.622, 7.086, 5.828], [4.414, 2.258, 5.32], [3.233, 2.013, 11.132], [8.905, 0.186, 11.277], [1.221, 1.483, 8.941], [6.127, 2.892, 8.495], [3.434, 6.524, 6.106], [5.082, 4.721, 11.498], [3.928, 3.719, 7.443], [5.436, 10.142, 5.711], [4.317, 1.161, 7.66], [8.194, 6.815, 6.579], [3.628, 3.622, 5.854], [8.135, 2.38, 7.17], [2.982, 6.107, 12.25], [0.884, 2.815, 6.438], [3.536, 6.479, 7.716], [10.226, 1.623, 9.464], [1.424, 10.497, 6.517], [8.848, 4.271, 8.683], [2.868, 0.084, 5.78], [5.616, 8.594, 6.275], [9.826, 6.09, 10.195], [0.703, 9.109, 6.198], [5.983, 7.148, 12.125], [2.85, 3.358, 11.99], [4.884, 10.063, 10.118], [10.112, 3.799, 6.349], [4.159, 2.533, 9.94], [3.488, 6.452, 9.3], [1.507, 2.741, 7.954], [5.016, 6.682, 9.808], [6.812, 7.907, 14.477], [4.598, 9.966, 11.708], [2.521, 7.542, 10.089], [3.757, 0.542, 19.4], [7.113, 6.099, 19.174], [10.655, 0.318, 21.538], [8.908, 9.702, 21.251], [10.667, 0.651, 19.458], [7.156, 9.38, 23.062], [8.906, 6.978, 21.059], [8.903, 1.729, 21.051], [10.752, 4.21, 17.141], [7.128, 2.851, 14.617], [8.636, 3.183, 17.321], [5.404, 8.233, 22.64], [10.633, 5.799, 19.49], [7.192, 0.543, 19.309], [1.904, 8.234, 22.643], [1.904, 4.456, 21.253], [4.304, 9.416, 15.691], [5.404, 9.703, 21.248], [8.904, 2.98, 22.637], [5.416, 3.52, 17.483], [8.905, 4.454, 21.251], [2.113, 3.128, 17.161], [9.136, 7.095, 18.8], [3.656, 1.687, 23.007], [3.659, 6.939, 23.016], [8.39, 8.412, 17.417], [7.155, 5.567, 21.542], [5.388, 0.828, 17.301], [1.903, 1.727, 18.833], [2.099, 0.306, 17.398], [5.402, 4.455, 21.252], [7.151, 6.939, 23.01], [7.154, 1.688, 23.005], [3.603, 5.726, 19.425], [3.345, 8.163, 18.535], [5.401, 6.98, 21.056], [5.763, 8.829, 18.172], [5.402, 1.729, 21.051], [10.651, 1.686, 23.01], [1.904, 9.704, 21.25], [3.654, 0.318, 21.536], [1.901, 6.982, 21.061], [10.195, 3.464, 15.398], [8.987, 1.933, 19.013], [8.906, 8.232, 22.642], [3.571, 4.418, 17.773], [3.653, 9.38, 23.063], [1.901, 1.731, 21.053], [5.403, 2.98, 22.637], [10.656, 9.379, 23.066], [10.652, 6.937, 23.019], [1.776, 6.928, 18.937], [10.654, 5.57, 21.545], [8.78, 1.833, 15.649], [1.903, 2.982, 22.639], [7.156, 0.317, 21.535], [3.653, 5.57, 21.544], [7.227, 10.052, 17.43], [10.827, 8.165, 18.454], [10.702, 3.063, 18.8], [7.164, 3.152, 19.319], [7.166, 4.53, 17.784], [5.162, 7.118, 18.886], [5.411, 2.014, 18.975], [7.154, 4.128, 23.065], [9.221, 5.744, 17.338], [8.988, 0.706, 17.408], [3.606, 3.044, 19.222], [4.954, 6.058, 17.24], [10.654, 4.127, 23.067], [3.882, 9.875, 17.546], [3.652, 4.128, 23.067], [1.832, 5.651, 17.366], [7.931, 4.994, 13.537], [8.676, 6.777, 15.213], [10.094, 3.981, 13.199], [5.406, 4.741, 14.214], [10.196, 1.883, 12.246], [10.666, 9.765, 16.781], [1.019, 7.355, 14.11], [6.851, 4.4, 14.454], [10.603, 8.405, 14.768], [10.717, 6.068, 14.017], [5.381, 0.751, 14.857], [7.353, 0.285, 15.554], [10.393, 10.309, 13.084], [9.199, 3.659, 11.103], [7.207, 5.071, 15.838], [4.666, 7.103, 15.133], [10.156, 0.688, 15.002], [2.394, 7.261, 14.684]]}, "run_times": ["melt and quench of 2 cells with the learned potential PET-MAD, 64 runs (163 atoms): 2,156 to 5,299 s each on 4 vCPUs (AMD EPYC, Intel Xeon).", "r²SCAN relaxation, 128 runs (163 atoms): 114 to 1,486 s each on 16 vCPUs (AMD EPYC, Intel Xeon).", "HSE06 single point, 4 runs (163 atoms): 415 to 686 s each on 16 vCPUs (AMD EPYC, Intel Xeon)."]}